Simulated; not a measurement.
{"formula": "NaCrS2", "space_group": "R-3m", "property": "lattice thermal conductivity", "of": {"temperature_K": 300}, "method": {"name": "the phonons' Boltzmann equation with three-phonon, four-phonon and isotope scattering but none by spins, and wave-like tunnelling between branches, on forces from r²SCAN", "program": "The DFT code, phono3py 4.13 and FourPhonon 1.3, with our own scripts for the force constants", "known_error": "In our test of r²SCAN near 300 K on 44 crystals that are bonded in three dimensions, it lay typically 13% above single crystals' measured values and 50% above polycrystals', and one in ten was off by a factor of 2. None of those was a metal or a magnet, or held hydrogen."}, "notes": ["The conductivity is a mean over directions, for the perfect lattice as it is at 0 K, whether or not that survives to this temperature.", "The force constants were fitted to the forces in 108 randomly displaced supercells, with Born charges found by perturbation theory with PBEsol+U, on the crystal as relaxed in that, with a U of 2.8 eV on Cr.", "The forces are those of the ferromagnetic state that was calculated, at 0 K. Heat that the spins carry is left out, and so is their scattering of phonons. That scattering would lower the lattice's part, above all where the spins are disordered. In our test at 300 K, MnF₂, MnO and MnTe, and NiO and Fe₂O₃ with a U, came out at 0.7 to 1.4 times their measured conductivities, but Cr₂O₃ at 3.4 times.", "The strongest bonds set the cubic forces' share, which says little of a loosely held atom.", "The carriers' medians are weighted by the heat that each mode carries, and that of the free path needn't be the product of the other two. These medians follow whichever modes still carry the heat, so more scattering can raise them.", "The carriers' speed along a direction is only its part that way, and the figures that name no direction are of the mean.", "Branches are counted from the lowest at each wavevector.", "The phonons' mesh has 3,969 wavevectors, and a listed mode's share of the heat is that of all its equivalent wavevectors together. The modes nearest Γ also stand for the longer waves that the mesh misses, so their shares, and those of the lowest frequencies, depend on the mesh.", "Tunnelling between branches is in the conductivity, and is left out of the shares of the heat and of the medians.", "The grains' walls are taken to scatter every phonon. The values by axis within one grain include tunnelling.", "The heat capacity and the diffusivity too are the vibrations' alone.", "Wavevectors q are in the reciprocal axes of the conventional cell.", "The remaining notes are on the crystal's structure and ground state.", "r²SCAN can choose the wrong magnetic order, or give one to a crystal that really has none."], "caution": "The crystal's structure or ground state is in some doubt; see the notes after the results.", "structure": {"cell": {"a": 3.578, "c": 19.336}, "sites": [["Na", "3a", 0, 0, 0], ["Cr", "3b", 0, 0, 0.5], ["S", "6c", 0, 0, 0.2336]], "relaxed_in": "r²SCAN", "starting_structure": "a measured one from the Crystallography Open Database"}, "values": {"conductivity_W_per_m_K": 9.5, "conductivity_by_axis_W_per_m_K": {"a": 12, "b": 12, "c": 4.0}, "isotopically_pure_conductivity_W_per_m_K": 9.6, "conductivity_in_100_nm_grains_W_per_m_K": 7.5, "conductivity_by_axis_within_one_100_nm_grain_W_per_m_K": {"a": 9.8, "b": 9.8, "c": 2.8}, "frequency_below_which_heat_is_carried_in_100_nm_grains_cm-1": {"50%": 124, "90%": 255}, "percent_of_heat_by_the_lowest_three_branches_in_100_nm_grains": 69, "lattice_thermal_diffusivity_mm2_per_s": 4.6, "isochoric_heat_capacity_MJ_per_m3_K": 2.09, "heat_carriers": {"median_free_path_nm": 19, "median_speed_km_per_s": 3.1, "median_lifetime_ps": 5.5, "percent_of_heat_capacity_that_carries_half_the_heat": 4.7}, "heat_carriers_along_the_best_direction": {"median_speed_km_per_s": 2.4, "median_lifetime_ps": 5.4, "percent_of_heat_capacity_that_carries_half_the_heat": 3.2}, "heat_carriers_along_the_worst_direction": {"median_speed_km_per_s": 1.8, "median_lifetime_ps": 7.0, "percent_of_heat_capacity_that_carries_half_the_heat": 0.87}, "frequency_below_which_heat_is_carried_cm-1": {"50%": 113, "90%": 229}, "percent_of_heat_by_frequency_cm-1": {"0 to 50": 15, "50 to 100": 28, "100 to 150": 29, "150 to 200": 12, "200 to 250": 8, "250 to 300": 4, "over 300": 4}, "percent_of_heat_by_branch": {"1": 26, "2": 27, "3": 22, "4": 4, "5": 7, "6": 6, "7 to 12": 9}, "modes_that_carry_the_most_heat": [{"branch": 3, "at": "q = (1/21, 0, 0)", "equivalent_wavevectors": 6, "frequency_cm-1": 34, "speed_km_per_s": 6.7, "lifetime_ps": 26, "percent_of_heat": 1.9}, {"branch": 2, "at": "q = (1/21, 0, 1/3)", "equivalent_wavevectors": 6, "frequency_cm-1": 27, "speed_km_per_s": 3.6, "lifetime_ps": 89, "percent_of_heat": 1.8}, {"branch": 1, "at": "q = (0, 1/21, 1/3)", "equivalent_wavevectors": 6, "frequency_cm-1": 28, "speed_km_per_s": 3.7, "lifetime_ps": 70, "percent_of_heat": 1.6}, {"branch": 3, "at": "q = (2/21, 1/21, 0)", "equivalent_wavevectors": 12, "frequency_cm-1": 89, "speed_km_per_s": 6.3, "lifetime_ps": 14, "percent_of_heat": 1.2}, {"branch": 2, "at": "q = (1/21, 0, 0)", "equivalent_wavevectors": 6, "frequency_cm-1": 21, "speed_km_per_s": 4.2, "lifetime_ps": 41, "percent_of_heat": 1.2}, {"branch": 3, "at": "q = (0, 0, 1/3)", "equivalent_wavevectors": 2, "frequency_cm-1": 32, "speed_km_per_s": 5.4, "lifetime_ps": 44, "percent_of_heat": 0.9}, {"branch": 2, "at": "q = (2/21, 0, 1/3)", "equivalent_wavevectors": 6, "frequency_cm-1": 42, "speed_km_per_s": 3.6, "lifetime_ps": 57, "percent_of_heat": 0.9}, {"branch": 3, "at": "q = (0, 2/21, 1/3)", "equivalent_wavevectors": 6, "frequency_cm-1": 69, "speed_km_per_s": 6.0, "lifetime_ps": 20, "percent_of_heat": 0.9}], "heat_capacity_weighted_anharmonic_linewidth_percent_of_frequency": 1.0, "cubic_forces_at_classical_thermal_displacements_percent_of_harmonic": 17, "four_phonon_percent_of_heat_carrying_phonons_scattering": 14, "tunnelling_percent_of_conductivity": 2}, "ground_state": {"method": "r²SCAN", "program": "dft", "energy_above_hull_meV_per_atom": 0, "magnetic_order": "ferromagnetic", "kind_of_order_is_decided_in_this_method": false}, "notes_on_the_results": {"notes": ["The conductivity would be 23% higher without four-phonon scattering, and 5% lower in the relaxation-time approximation.", "Our own correction for the longest sound waves, which phono3py's mesh samples poorly, gives 4% of the conductivity.", "By the fitted force constants, the lowest optical mode at Γ is 147 cm⁻¹, moving the atoms mostly perpendicular to c, with 82% of its kinetic energy on Na and 13% on Cr; and the lowest mode of the waves that double the cell, at q = (0, 0, 3/2), is 63 cm⁻¹, moving the atoms mostly perpendicular to c, with 51% of its kinetic energy on S and 49% on Cr. A mode can be low because its atoms are heavy, so these shares needn't show which atom is held most loosely.", "A separate calculation of its harmonic spectrum, by frozen waves, found no imaginary mode at its own wavevectors.", "The remaining notes are on the crystal's structure and ground state.", "The magnetic order is undecided, since the lowest states are too close to rank with confidence.", "The gap depends on the order: in r²SCAN and on the same k-points, another state, with opposed spins and no net moment, has a gap that is 0.19 eV wider.", "Without a U, the gap in r²SCAN of a compound with moments on an open d shell can be several times too narrow."]}, "run_times": {"this_property": ["Drawing of randomly displaced supercells: 1 s on 4 vCPUs (AMD EPYC).", "r²SCAN single point, 72 runs (spin-polarised): from 5 s (24 atoms, 15 k-points) to 22 s (32 atoms, 3×3×3 k-mesh) on 16 vCPUs (AMD EPYC), summing to 13 min.", "r²SCAN single point, 40 runs (spin-polarised): from 14 s (16 atoms, 3×3×3 k-mesh) to 31 s (20 atoms, 18 k-points) on 4 vCPUs, summing to 15 min.", "PBEsol+U single point, 2 runs (4 atoms, spin-polarised): 5 s (196 k-points) and 8 s (578 k-points) on 4 vCPUs.", "PBEsol+U relaxation (4 atoms, 196 k-points, spin-polarised, 5 steps): 7 s on 4 vCPUs (AMD EPYC).", "PBEsol+U single point with band energies, 4 runs (4 atoms, 578 k-points, spin-polarised): from 5 s (bands at 15 k-points) to 8 s (bands at 100 k-points) on 4 vCPUs, summing to 24 s.", "PBEsol+U DFPT permittivity and Born charges with their ground state (4 atoms, 242 k-points, further k-points of its own for the field's response, spin-polarised): 20 s on 4 vCPUs (AMD EPYC).", "phono3py and FourPhonon, phonon Boltzmann transport with three-phonon scattering and randomly sampled four-phonon processes, after a fit of force constants to given forces (4 atoms, 3,969 three-phonon q-points): 3.6 min on 16 vCPUs (AMD EPYC).", "Together these used 5.5 vCPU-hours."]}}